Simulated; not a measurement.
{"formula": "SrAg6F8", "space_group": "R-3", "property": "large polarons", "method": {"name": "r²SCAN, by Fröhlich's model and Feynman's solution of it, from the band masses, the Born charges and the vibrations at Γ", "program": "dft", "known_error": "In our tests on six simple semiconductors and halides, the electrons' coupling lay within 20% of the value that follows from measurements in five (listed by Devreese, arXiv:cond-mat/0004497) and was half of it in CuCl (whose measured phonon we took from memory), and holes, edges of d or f bands and compounds of Pb, Bi or Po weren't tested."}, "notes": ["Masses are in electron masses, at the polar phonons' energy from each band edge, and α is the Fröhlich coupling. The model leaves out short-range forces, which can trap a carrier whatever its α.", "Here k is in the reciprocal vectors of the cell that is given.", "The remaining notes are on the crystal's structure and ground state.", "r²SCAN puts Cu's and Ag's filled d levels too high, so such a compound's gap is typically 1 to 2 eV too narrow, and can close."], "caution": "Some of these results are doubtful; see the notes after them.", "values": {"electron_frohlich_coupling": 3.39, "electron_polaron_binding_meV": 106, "electron_polaron_mass_m_e": 1.3, "hole_frohlich_coupling": null, "hole_polaron_binding_meV": null, "hole_polaron_mass_m_e": null, "mean_longitudinal_polar_phonon_meV": 30}, "structure": {"cell": {"a": 9.522, "c": 8.954}, "sites": [["Ag", "18f", 0.0041, 0.2192, 0.3805], ["Sr", "3a", 0, 0, 0], ["F", "6c", 0, 0, 0.2815], ["F", "18f", 0.0446, 0.7811, 0.101]], "relaxed_in": "r²SCAN", "starting_structure": "a calculated one from the Alexandria database"}, "ground_state": {"method": "r²SCAN", "program": "dft", "energy_above_hull_meV_per_atom": 58, "magnetic_order": "none"}, "notes_on_the_results": {"notes": ["ε∞ is 3.39 and ε₀ is 10.1, and 1/ε∞ − 1/ε₀, as a mean over directions, is 0.196. The longitudinal polar modes that screen most lie between 17 and 45 meV.", "Electrons, at Γ: the conductivity mass is 0.62, and α uses ⟨√m⟩² = 0.61. Summed over the polar modes, α is 3.39, and with a mean phonon of 30 meV the length √(ħ/2mω) is 14.4 Å. The polaron is bound by 106 meV, and its mass is 1.3.", "Holes, at a point near k = (0.24, 0.64, 0.23): the conductivity mass is 17, and α uses ⟨√m⟩² = 15. Summed over the polar modes, α is 17.01, and with a mean phonon of 30 meV the length √(ħ/2mω) is 2.9 Å. The polaron is bound by 1000 meV, and its mass is 26000. By direction and band, the masses run from about 5.8 to 44 or more, so one mass stands for them only roughly. The polaron's binding and mass are unsure, since so strongly coupled a carrier may well trap itself and hop, which a large polaron's model doesn't describe. None of these numbers for the holes counts as a value, since in some directions their band turns back short of the energy at which its mass is fitted, so that the fitted masses jump from one direction to the next.", "Each band within 0.12 eV of an edge is calculated out to 0.4 Å⁻¹ from it, and interpolated smoothly between the calculated directions. The conductivity mass is from the carriers' mean squared speed in those bands, by Boltzmann's weights. Their kT is set to two fifths of the phonons' energy, so that a parabolic band's current would be carried at that energy.", "For the coupling and the range of masses, a band is taken as a parabola in each direction, which understates α and the polaron's mass where it flattens further out. Where it doesn't reach the phonons' energy, the parabola is fitted where it comes nearest to that, and is rough. In the coupling, a split-off band counts by its Boltzmann factor at 300 K, or is left out if it's over 0.04 eV away and flat in some direction. A polaron's mass is the conductivity mass times the factor that Feynman's whole solution gives for the ellipsoid that best fits its band.", "With so narrow a calculated gap, ε∞ and a light band's mass can be far off, and the polarons' values with them."]}, "run_times": {"this_property": ["r²SCAN DFPT Γ-point phonons, permittivity and Born charges with their ground state (15 atoms, 5×5×5 k-mesh, further k-points of its own for the field's response): 67 s on 16 vCPUs (AMD EPYC).", "r²SCAN single point with band energies, 2 runs (15 atoms, 54 k-points): 14 s (bands at 77 k-points) and 24 s (bands at 392 k-points) on 16 vCPUs (AMD EPYC).", "Together these used 28 vCPU-minutes."]}}